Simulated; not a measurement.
{"formula": "K2UBr2Cl4", "space_group": "C2/m", "property": "refractive index and optical absorption", "method": {"name": "r²SCAN+U by independent particles, moved to HSE06's gap, without excitons, local fields, phonons or spin–orbit coupling", "program": "dft", "known_error": "We have no test on magnets, and in our tests on 54 other crystals with direct gaps over 1.2 eV, it missed the refractive index measured below the gap by 3% on average."}, "notes": ["In a magnet one shift for all transitions is crude, and those within an ion's own shell, which colour many such crystals, are missing. With uranium, spin–orbit coupling could lower the edge by anything from almost nothing to about 1.2 eV, and no value from this spectrum is corrected for that. If p, d or f levels of uranium form a band edge, spin–orbit coupling mixes them, which can brighten a weak or forbidden transition, though not one that parity forbids, and can shrink the spread between polarisations. r²SCAN+U misplaces the f levels of uranium, so the transitions from or to them are unreliable.", "Spin–orbit coupling, which is left out, splits a partly filled f shell, and may change the gap and this spectrum markedly.", "The onsets share the error of HSE06's gap. We have no test on such magnets, and in our tests on four magnetic dioxides of actinides HSE06 missed the measured gap by 0.3 eV on average.", "The remaining notes are on the crystal's structure and ground state.", "The ground state's moments on uranium are the spins alone, without the orbital moments that spin–orbit coupling brings. The real moments on uranium, and their order, may be quite different, or they may vanish.", "In our tests on UO₂, CeO₂ and CeF₃, the gap in r²SCAN+U was about 1 to 3 eV too narrow (against the measured gaps in Chen and Kaltsoyannis, J. Phys. Chem. C 126, 11426, 2022; Lukens et al., Chemical Science, 2023; and Itoh et al., Journal of Luminescence, 2009).", "With spin–orbit coupling a gap in r²SCAN+U is usually too narrow, so it needn't be nearer the real one than the gap without.", "r²SCAN+U can choose the wrong magnetic order, or give one to a crystal that really has none."], "caution": "Some of these results are doubtful; see the notes after them.", "structure": {"cell": {"a": 13.25, "b": 7.296, "c": 7.614, "beta": 124.4}, "sites": [["K", "4i", 0.2443, 0, 0.7761], ["U", "2a", 0, 0, 0], ["Br", "4i", 0.2472, 0, 0.3471], ["Cl", "8j", 0.0558, 0.2495, 0.8208]], "relaxed_in": "r²SCAN+U (U = 1 eV on uranium)", "starting_structure": "a calculated one, made by putting other elements into a structure from the Materials Project or the Crystallography Open Database and relaxing it with the learned potential PET-OMat"}, "values": {"refractive_index_at_long_wavelengths": 1.68, "electronic_permittivity": 2.83, "refractive_index_at_589_nm": 1.71, "refractive_index_at_589_nm_by_polarisation": {"along b": 1.7, "along c": 1.7, "perpendicular to the bc plane": 1.73}, "birefringence_at_long_wavelengths": 0.028, "birefringence_at_589_nm": 0.032, "abbe_number": 33, "onset_of_direct_absorption_at_1_per_μm_eV": 3.67, "onset_above_band_gap_eV": 0.54, "onset_of_direct_absorption_at_10_per_μm_eV": 5.59, "direct_absorption_at_589_nm_per_μm": 0, "efficiency_of_an_ideal_solar_cell_0.5_μm_thick_by_direct_absorption_percent": 0.4}, "ground_state": {"method": "r²SCAN+U", "program": "dft", "energy_above_hull_meV_per_atom": 12, "magnetic_order": "ferromagnetic", "kind_of_order_is_decided_in_this_method": false}, "notes_on_the_results": {"notes": ["Every transition is moved up by 1.42 eV, which makes the least direct gap 3.19 eV, as in HSE06. The band gap in HSE06 is 3.12 eV, and without phonons nothing is absorbed between the two.", "The transition across r²SCAN+U's least direct gap, at Γ, is forbidden or nearly so: its Kane energy 2|p|²/m is under 0.01 eV. The first transition at that point whose mean Kane energy is 1 eV or more lies 2.61 eV higher.", "Direct absorption that is under 1 per μm, but can still matter in a thick piece, begins at the least direct gap of 3.19 eV.", "Some polarisation reaches 1 per μm at 3.64 eV, but from 3.76 to 4.29 eV none does, and only at 4.54 eV do they all. The first polarisation lies at 8° from a and the last at 50° from a, 58° apart. In between, the strongest absorption falls back to 0.00 per μm, at 3.96 eV.", "Up to 10 eV, the mean ε₂, smoothed by 0.1 eV, has 5 peaks, of which the lowest in energy and the most prominent are 0.21 at 4.4 eV, 2.3 at 5.9 eV, 2.5 at 7.4 eV and 2.6 at 8.0 eV.", "The mean indices, the absorption, its onsets and the efficiency are from n and k averaged over the three principal polarisations, whose permittivities are the eigenvalues of the complex tensor. The electronic permittivity is the mean of those eigenvalues in the static limit, and so needn't be the mean index squared.", "Sunlight (AM1.5G) offers 1.3 mA/cm² above the band gap of 3.12 eV, of which a film 500 nm thick on a mirror, with no reflection at its front, absorbs 0.1 by direct transitions. With only the radiative loss of a perfect absorber with that gap, a film's efficiency would be 0.4%.", "A weaker band lies below the main absorption, and the onset at 1 per μm may be either's.", "The remaining notes are on the crystal's structure and ground state.", "The magnetic order is undecided, since the lowest states are too close to rank with confidence. The spins lie 7.3 Å or more apart and hardly couple, so they would be paramagnetic at all but the lowest temperatures."]}, "run_times": {"this_property": ["HSE06 single point with band energies, 2 runs (9 atoms, 3×3×3 k-mesh, bands at 7 k-points, spin-polarised): 2.5 to 12 min each on 16 vCPUs.", "PBEsol+U single point, 2 runs (9 atoms, 2×2×2 k-mesh, spin-polarised): 13 to 80 s each on 4 vCPUs (Intel Xeon).", "PBEsol+U search for the lowest filling of the orbitals (9 atoms, 2×2×2 k-mesh, spin-polarised, light settings): 2.3 min on 4 vCPUs (Intel Xeon).", "r²SCAN+U single point with independent-particle optics, 2 runs (9 atoms, 128 k-points, spin-polarised): 32 s (1 k-point for the optics, 31 empty bands) and 3.6 min (65 empty bands, k·p interpolation between the k-points) on 16 vCPUs (AMD EPYC).", "Together these used 5.1 vCPU-hours.", "Of these, the runs added for a hybrid functional (methods run: HSE06, PBEsol+U) used 4.0 vCPU-hours.", "Of these, the runs added for an absorption spectrum (methods run: r²SCAN+U) used 66 vCPU-minutes.", "A calculation may also rest on runs that weren't added for it."]}}